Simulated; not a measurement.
{"formula": "Rh2ZnIn", "space_group": "P4/mmm", "property": "Bader charges", "method": {"name": "r²SCAN, with Bader's analysis of the density", "program": "our DFT code", "known_error": "In our tests on over 100 crystals, our DFT code's and VASP's mean charges of an element differed by 0.01 e in the median, and by about 0.3 e at most, in perchlorates, where our DFT code's match a calculation with all the electrons."}, "notes": ["A Bader charge is not an oxidation state: in a salt it's usually smaller, and in an alloy it also counts how the atoms share the space.", "Our own script averages the atoms' charges, and gives any maximum of the density on a bond between two like atoms of a non-metal or metalloid to those atoms.", "Electrons between the atoms, as in an electride, count as an atom's unless the density has a maximum there."], "structure": {"cell": {"a": 3.105, "c": 6.154}, "sites": [["Rh", "2g", 0, 0, 0.2341], ["Zn", "1c", 0.5, 0.5, 0], ["In", "1d", 0.5, 0.5, 0.5]], "relaxed_in": "r²SCAN", "starting_structure": "a calculated one from the Open Quantum Materials Database"}, "values": {"mean_charges_e": {"Rh": -0.58, "Zn": 0.46, "In": 0.71}, "mean_basin_volumes_Å3": {"Rh": 17.1, "Zn": 11.0, "In": 14.2}}, "ground_state": {"method": "r²SCAN", "program": "our DFT code", "energy_above_hull_meV_per_atom": 0, "magnetic_order": "none"}, "run_times": {"this_property": ["Our DFT code, r²SCAN single point with Bader charges (4 atoms, 3,584 k-points): 17 s on 4 vCPUs (AMD EPYC)."]}}